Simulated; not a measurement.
{"material": "amorphous Si₀.₉Sc₀.₁O₁.₉₅ on Si", "family": "amorphous insulators on silicon, germanium and other cubic channels", "design": {"channel": "Si", "host": "Si", "guest": "Sc", "share": 0.1, "nitrogen": 0}, "what": "one cell of amorphous Si₀.₉Sc₀.₁O₁.₉₅", "formula": "Sc4O76Si35", "method": "Quenched from the melt with the learned potential PET-MAD, which also gave the vibrations, and relaxed with its cell in r²SCAN (our DFT code). The gap with vibrations is from one snapshot, so its difference from the gap at rest is noisy. A gap is at Γ. It passes over one filled level for every 20 anions, and up to as many empty ones that are spread over fewer than ten atoms. The optical permittivity is from r²SCAN in VASP.", "check_against_measurements": {"summary": "This method failed its check, against internal photoemission from one group on 12 channels and photoemission from seven groups on silicon. Between channels, a change in the insulator's conduction edge over the channel's valence edge was 0.68 eV off (root mean square), where 0.5 was allowed and predicting no change gives 0.70. A change of insulator was 0.69 eV off for electrons, against 0.64, and 0.87 for holes, against 0.92. Without silica, both were about twice as far off as predicting no change. Against internal photoemission, the conduction edges of insulators other than silica lay 0.5 eV too low on silicon, on average, and 0.5 eV too high on germanium. Barriers for holes were 0.7 eV too high on average, and Al₂O₃'s and HfO₂'s on silicon 0.9 to 2.3 eV too high. Nine of the alloy channels weren't compared, SiGe among them. The channel's gap, which the barrier for electrons subtracts, is unchecked, as are the density, the permittivity and the bonds.", "properties": {}}, "caveats": ["By our own rule, a cell is partly crystallised if its cations' strongest Bragg peak is over half a perfect crystal's. Glassy ones have 0.15 to 0.4 of it, and some lie between.", "The hybrid's gaps of these glasses can miss those of real films by about 2 eV either way. Silica's is 9.9 eV against a measured 8.9 (Afanas'ev and Stesmans, 2000)."], "quench_ps": 13.8, "partly_crystallised": false, "density_g_cm3": 2.183, "optical_permittivity_zz": 2.136, "gap_ev": {"r2scan": 5.804, "hse06": 7.571, "dielectric_dependent_pbe0": 9.561, "dielectric_dependent_pbe0_with_vibrations": 9.28}, "cations": {"Sc": {"anions_around": 4.5, "median_bond_angstrom": 1.963}, "Si": {"anions_around": 4.0, "median_bond_angstrom": 1.619}}, "largest_force_left_ev_angstrom": 0.034, "structure_from_learned_potential": {"lattice_angstrom": [[12.159, 0.0, 0.0], [0.0, 12.159, 0.0], [0.0, 0.0, 12.159]], "sites_fractional": [["O", 0.0411, 0.85, 0.845], ["O", 0.9848, 0.2384, 0.7264], ["O", 0.6072, 0.5717, 0.8811], ["O", 0.1027, 0.1608, 0.8878], ["Si", 0.328, 0.988, 0.0919], ["Si", 0.5916, 0.0536, 0.5656], ["Si", 0.5471, 0.4625, 0.6345], ["Si", 0.2492, 0.4948, 0.464], ["O", 0.304, 0.3412, 0.2274], ["O", 0.8069, 0.6959, 0.8427], ["O", 0.0099, 0.0902, 0.2327], ["Si", 0.5744, 0.9825, 0.1432], ["O", 0.2608, 0.7982, 0.4789], ["O", 0.7451, 0.4094, 0.9057], ["Si", 0.6269, 0.442, 0.8607], ["Si", 0.7207, 0.1547, 0.0665], ["Si", 0.3476, 0.7088, 0.5223], ["O", 0.6206, 0.5522, 0.5717], ["O", 0.808, 0.5536, 0.2178], ["Si", 0.0018, 0.3539, 0.7907], ["O", 0.5332, 0.0271, 0.4447], ["Si", 0.7697, 0.1341, 0.4394], ["O", 0.4571, 0.9429, 0.0982], ["Si", 0.539, 0.6812, 0.9079], ["O", 0.1969, 0.3031, 0.0358], ["O", 0.4396, 0.6539, 0.9928], ["Si", 0.3066, 0.2826, 0.3458], ["O", 0.6231, 0.2469, 0.0752], ["O", 0.4444, 0.5216, 0.6931], ["O", 0.4927, 0.3728, 0.5537], ["O", 0.6508, 0.8835, 0.1911], ["O", 0.8255, 0.6195, 0.6305], ["O", 0.791, 0.7738, 0.0571], ["Si", 0.8608, 0.3581, 0.4403], ["O", 0.4698, 0.754, 0.5314], ["O", 0.559, 0.9702, 0.6579], ["O", 0.9971, 0.4484, 0.2291], ["O", 0.2949, 0.995, 0.5684], ["O", 0.8324, 0.0516, 0.3575], ["Si", 0.184, 0.2662, 0.9083], ["Si", 0.5446, 0.1252, 0.3557], ["Si", 0.2858, 0.0968, 0.6522], ["O", 0.4406, 0.2208, 0.3945], ["Si", 0.029, 0.4981, 0.3502], ["O", 0.3131, 0.3804, 0.4339], ["O", 0.1984, 0.4851, 0.5839], ["O", 0.1571, 0.1124, 0.6861], ["O", 0.6241, 0.7816, 0.9274], ["Si", 0.3783, 0.6218, 0.7455], ["O", 0.8007, 0.1465, 0.1712], ["Si", 0.3199, 0.5888, 0.9822], ["Si", 0.5196, 0.2647, 0.9937], ["O", 0.7874, 0.433, 0.5215], ["O", 0.532, 0.3787, 0.9276], ["O", 0.9604, 0.6141, 0.359], ["O", 0.6843, 0.768, 0.6801], ["O", 0.3371, 0.595, 0.4544], ["O", 0.4693, 0.7124, 0.7929], ["Si", 0.7612, 0.7883, 0.9287], ["Sc", 0.1564, 0.0611, 0.2975], ["O", 0.3337, 0.2097, 0.5937], ["Si", 0.8303, 0.3321, 0.9699], ["O", 0.9866, 0.4611, 0.7205], ["Si", 0.7497, 0.5594, 0.5378], ["O", 0.8237, 0.9016, 0.8863], ["O", 0.8173, 0.3626, 0.3131], ["O", 0.7552, 0.6246, 0.4225], ["O", 0.6543, 0.0396, 0.0504], ["Si", 0.3753, 0.1271, 0.8765], ["O", 0.1342, 0.9628, 0.4254], ["O", 0.6203, 0.4093, 0.7321], ["O", 0.3082, 0.6813, 0.6518], ["Si", 0.7781, 0.8413, 0.1726], ["Si", 0.926, 0.9057, 0.798], ["O", 0.7234, 0.0654, 0.5441], ["O", 0.5415, 0.0786, 0.2336], ["Sc", 0.1347, 0.5257, 0.7224], ["O", 0.1357, 0.3656, 0.8289], ["O", 0.2146, 0.6561, 0.0179], ["O", 0.9459, 0.3478, 0.9105], ["O", 0.8397, 0.374, 0.0949], ["Si", 0.8043, 0.7252, 0.7089], ["Si", 0.1335, 0.7997, 0.7467], ["Si", 0.8348, 0.64, 0.3174], ["Sc", 0.1706, 0.8029, 0.9707], ["Si", 0.1999, 0.9085, 0.5239], ["Si", 0.0515, 0.1296, 0.7656], ["O", 0.6596, 0.1881, 0.379], ["O", 0.9635, 0.03, 0.7686], ["O", 0.1314, 0.8736, 0.636], ["O", 0.9844, 0.4089, 0.4406], ["Si", 0.3077, 0.3506, 0.0951], ["O", 0.2878, 0.0554, 0.1968], ["O", 0.5006, 0.1642, 0.9066], ["Si", 0.8647, 0.4323, 0.2093], ["O", 0.8503, 0.232, 0.4791], ["O", 0.545, 0.1766, 0.5909], ["O", 0.324, 0.057, 0.9753], ["O", 0.8146, 0.7615, 0.2715], ["O", 0.3286, 0.474, 0.0493], ["Sc", 0.5383, 0.8146, 0.6614], ["O", 0.8637, 0.9422, 0.1705], ["O", 0.8913, 0.828, 0.6946], ["O", 0.1578, 0.5152, 0.3679], ["O", 0.7952, 0.2025, 0.9656], ["Si", 0.8836, 0.0594, 0.233], ["O", 0.3053, 0.2411, 0.8615], ["O", 0.2164, 0.1942, 0.3672], ["Si", 0.4482, 0.2499, 0.5401], ["O", 0.2455, 0.8864, 0.076], ["O", 0.2397, 0.8114, 0.8259], ["O", 0.4116, 0.2736, 0.0681], ["O", 0.3614, 0.0672, 0.7589], ["O", 0.3045, 0.5687, 0.8444], ["O", 0.0924, 0.6768, 0.7293]]}, "structure_after_r2scan": {"lattice_angstrom": [[12.143, -0.192, -0.09], [-0.192, 12.399, 0.081], [-0.09, 0.081, 12.024]], "sites_fractional": [["O", 0.0406, 0.8424, 0.8413], ["O", 0.9888, 0.2298, 0.7218], ["O", 0.6098, 0.5737, 0.8781], ["O", 0.1055, 0.1567, 0.8863], ["Si", 0.3259, 0.9867, 0.0925], ["Si", 0.5975, 0.0602, 0.5754], ["Si", 0.542, 0.4629, 0.6331], ["Si", 0.2497, 0.497, 0.4596], ["O", 0.3049, 0.3425, 0.2283], ["O", 0.8075, 0.6978, 0.8465], ["O", 0.0113, 0.0909, 0.2341], ["Si", 0.5712, 0.9826, 0.1485], ["O", 0.2588, 0.7971, 0.4752], ["O", 0.7524, 0.4172, 0.897], ["Si", 0.6296, 0.4465, 0.863], ["Si", 0.7168, 0.1588, 0.0716], ["Si", 0.3445, 0.7101, 0.5205], ["O", 0.6198, 0.5466, 0.5658], ["O", 0.8079, 0.5584, 0.2101], ["Si", 0.0023, 0.3436, 0.7864], ["O", 0.5328, 0.0346, 0.4553], ["Si", 0.7728, 0.1415, 0.4414], ["O", 0.4533, 0.9421, 0.1014], ["Si", 0.5405, 0.678, 0.9043], ["O", 0.1979, 0.2981, 0.0349], ["O", 0.4435, 0.6479, 0.9912], ["Si", 0.3076, 0.2861, 0.3489], ["O", 0.6204, 0.2453, 0.0905], ["O", 0.4399, 0.5244, 0.6836], ["O", 0.4892, 0.369, 0.5562], ["O", 0.6461, 0.8836, 0.1942], ["O", 0.8217, 0.6179, 0.6344], ["O", 0.7877, 0.7813, 0.0598], ["Si", 0.8604, 0.3658, 0.4397], ["O", 0.4661, 0.7594, 0.5353], ["O", 0.5697, 0.9732, 0.6673], ["O", 0.9945, 0.4561, 0.2237], ["O", 0.2959, 0.9868, 0.575], ["O", 0.833, 0.0595, 0.3618], ["Si", 0.186, 0.263, 0.906], ["Si", 0.5445, 0.1273, 0.3602], ["Si", 0.2879, 0.0904, 0.6534], ["O", 0.4441, 0.2226, 0.3977], ["Si", 0.0296, 0.5066, 0.3445], ["O", 0.3114, 0.3851, 0.4328], ["O", 0.1959, 0.4857, 0.579], ["O", 0.1598, 0.1064, 0.6841], ["O", 0.6243, 0.7804, 0.9232], ["Si", 0.3762, 0.619, 0.7402], ["O", 0.8062, 0.1506, 0.1706], ["Si", 0.3218, 0.5843, 0.9802], ["Si", 0.522, 0.2691, 0.0023], ["O", 0.7882, 0.4321, 0.5255], ["O", 0.5423, 0.384, 0.9414], ["O", 0.9645, 0.6205, 0.3501], ["O", 0.6801, 0.7605, 0.6811], ["O", 0.3379, 0.5984, 0.4523], ["O", 0.4687, 0.7086, 0.7889], ["Si", 0.7614, 0.7899, 0.9285], ["Sc", 0.1578, 0.0624, 0.2994], ["O", 0.3371, 0.2007, 0.5916], ["Si", 0.8281, 0.3347, 0.9653], ["O", 0.9851, 0.4487, 0.7144], ["Si", 0.7502, 0.5552, 0.538], ["O", 0.8265, 0.8999, 0.883], ["O", 0.8132, 0.3729, 0.3117], ["O", 0.761, 0.6171, 0.4199], ["O", 0.6507, 0.0435, 0.0566], ["Si", 0.3778, 0.1323, 0.8794], ["O", 0.1356, 0.9608, 0.4249], ["O", 0.6105, 0.4117, 0.7356], ["O", 0.3017, 0.6781, 0.6491], ["Si", 0.7728, 0.8447, 0.1766], ["Si", 0.928, 0.9008, 0.7941], ["O", 0.7283, 0.0758, 0.5501], ["O", 0.5398, 0.0737, 0.2409], ["Sc", 0.13, 0.5225, 0.7168], ["O", 0.136, 0.3602, 0.8266], ["O", 0.2204, 0.651, 0.0175], ["O", 0.9447, 0.3366, 0.9062], ["O", 0.8373, 0.3784, 0.0907], ["Si", 0.801, 0.7224, 0.7098], ["Si", 0.13, 0.7909, 0.744], ["Si", 0.8362, 0.6412, 0.3125], ["Sc", 0.171, 0.7928, 0.9692], ["Si", 0.2002, 0.9031, 0.523], ["Si", 0.0549, 0.1243, 0.7626], ["O", 0.6614, 0.1908, 0.3798], ["O", 0.9683, 0.023, 0.7649], ["O", 0.1277, 0.8632, 0.6315], ["O", 0.9834, 0.4209, 0.4385], ["Si", 0.3085, 0.3494, 0.0947], ["O", 0.2861, 0.0482, 0.1996], ["O", 0.5029, 0.1745, 0.9102], ["Si", 0.8615, 0.4392, 0.2045], ["O", 0.8549, 0.2405, 0.4762], ["O", 0.5511, 0.1796, 0.6011], ["O", 0.3268, 0.0632, 0.9801], ["O", 0.8103, 0.7618, 0.2729], ["O", 0.3287, 0.4703, 0.046], ["Sc", 0.5403, 0.8198, 0.664], ["O", 0.8567, 0.9471, 0.1786], ["O", 0.8879, 0.8253, 0.6906], ["O", 0.1597, 0.5201, 0.3605], ["O", 0.7799, 0.2104, 0.9638], ["Si", 0.8834, 0.0634, 0.2363], ["O", 0.3071, 0.2416, 0.8596], ["O", 0.2203, 0.1941, 0.3699], ["Si", 0.4532, 0.2452, 0.5445], ["O", 0.2418, 0.8873, 0.0684], ["O", 0.2382, 0.8039, 0.8232], ["O", 0.4115, 0.2757, 0.0715], ["O", 0.3646, 0.069, 0.7632], ["O", 0.3044, 0.5646, 0.8413], ["O", 0.086, 0.6692, 0.731]]}, "run_times": ["r²SCAN and HSE06 on the channel's crystal in our DFT code (8 atoms): 26 s on 16 vCPUs (Intel Xeon).", "melt, quench and vibrations of the glass with PET-MAD, 6 runs (115 atoms): 929 to 3,135 s each on 4 vCPUs (AMD EPYC, Intel Xeon).", "r²SCAN relaxation of the glass in our DFT code, 6 runs (115 atoms): 183 to 496 s each on 16 vCPUs (AMD EPYC, Intel Xeon).", "levels of the glass in our DFT code, once with HSE06 and twice with dielectric-dependent PBE0, 6 runs (115 atoms): 244 to 432 s each on 16 vCPUs (AMD EPYC, Intel Xeon).", "melt and quench of the insulator on the channel with PET-MAD, 10 runs (231 atoms): 555 to 1,466 s each on 16 vCPUs (AMD EPYC, Intel Xeon).", "r²SCAN relaxation of the stack in our DFT code, 10 runs (231 atoms): 99 to 175 s each on 16 vCPUs (AMD EPYC, Intel Xeon)."]}